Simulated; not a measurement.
{"material": "amorphous Ta₀.₉Al₀.₁O₂.₀₆N₀.₂₃ on GaN", "family": "amorphous insulators on GaN and silicon carbide", "design": {"channel": "GaN", "host": "Ta", "guest": "Al", "share": 0.1, "nitrogen": 0.1}, "what": "one periodic stack of amorphous Ta₀.₉Al₀.₁O₂.₀₆N₀.₂₃ and GaN(0001), with two interfaces", "formula": "Al3Ga120Ta29H18N128O74", "method": "Quenched from the melt with the learned potential PET-MAD, and partly relaxed in r²SCAN with the channel's inner planes held. The barriers use this stack's line-up, HSE06 edges for the channel, and dielectric-dependent PBE0 edges for the vibrating glass. The channel is two mirrored halves, whose backs are capped with hydrogen and face each other across a gap.", "check_against_measurements": {"summary": "Barriers for holes were compared with 18 photoemission values from three groups, mostly of simple oxides on GaN. A change of insulator within one group's values was 0.63 eV off, against 1.03 eV for predicting no change, but among the metal oxides alone it was hardly better than predicting no change. Barriers for electrons failed the same check (1.6 eV off, no better than no change), and oxynitrides, the interface's own dipole and the other properties are unchecked.", "properties": {"barrier for holes": {"bar": "missed, with an error in a change of 0.63 eV, where 0.5 was allowed and predicting no change gives 1.03", "least_change_taken_as_resolved": "0.65 eV"}}, "failed": {"barrier for electrons": "an error in a change of 1.63 eV, against a bar of 0.50 and 1.60 for predicting no change"}}, "known_limit": "Against 12 measured cases on GaN and SiC, ten of this method's conduction edges were within about 0.8 eV, as often high as low. MgO's was about 3 eV too low, and that of an oxide of Al and Ti 1.5 eV too high. So a change in the barrier for electrons between insulators was no better than predicting none.", "caveats": ["By our own rule, a cell is partly crystallised if its cations' strongest Bragg peak is over half a perfect crystal's. Glassy ones have 0.15 to 0.4 of it, and some lie between.", "The hybrid's gaps of these glasses can miss those of real films by about 2 eV either way. Silica's is 9.9 eV against a measured 8.9 (Afanas'ev and Stesmans, 2000), and MgO's barriers on GaN are 2.3 eV for holes and 0.1 for electrons, against a measured 1.2 and 2.8 (Supardan and colleagues, 2019)."], "against_photoemission": "This very pair wasn't compared. In the check's Ta₂O₅ on GaN, the insulator's conduction edge over the channel's valence edge is 0.78 eV above one group's measured value, and the barrier for holes is 0.44 eV above one group's measured value. Nitrogen moves the valence edge, and this design may miss by another amount.", "quench_ps": 13.8, "partly_crystallised": false, "strongest_bragg_peak_of_the_cations": 0.271, "barriers_ev": {"electrons": 1.046, "holes": 0.764}, "r2scan_gap_at_one_k_point_ev": 2.298, "largest_force_left_ev_angstrom": 0.124, "structure_from_learned_potential": {"lattice_angstrom": [[9.567, 5.524, 0.0], [-9.567, 5.524, 0.0], [0.0, 0.0, 46.391]], "sites_fractional": [["Ga", 0.9979, 0.5031, 0.6031], ["Ga", 0.1606, 0.8328, 0.6056], ["Ga", 0.9998, 0.0017, 0.6045], ["Ga", 0.1681, 0.3407, 0.6065], ["Ga", 0.3347, 0.6755, 0.6064], ["Ga", 0.3267, 0.1646, 0.6067], ["Ga", 0.4962, 0.5054, 0.6027], ["Ga", 0.6622, 0.8352, 0.6052], ["Ga", 0.4962, 0.0016, 0.6076], ["Ga", 0.6581, 0.3393, 0.6055], ["Ga", 0.8309, 0.6682, 0.6024], ["Ga", 0.8291, 0.1683, 0.598], ["N", 0.1657, 0.6699, 0.5909], ["N", 0.3283, 0.9988, 0.5919], ["N", 0.1652, 0.1732, 0.5919], ["N", 0.3295, 0.5061, 0.5907], ["N", 0.4991, 0.8397, 0.5909], ["N", 0.4896, 0.3327, 0.5906], ["N", 0.6661, 0.6718, 0.5901], ["N", 0.8315, 0.0017, 0.5913], ["N", 0.6632, 0.1723, 0.5918], ["N", 0.8285, 0.4977, 0.5902], ["N", 0.9976, 0.8347, 0.5899], ["N", 0.9986, 0.3349, 0.5912], ["Ga", 0.1679, 0.6683, 0.5491], ["Ga", 0.3325, 0.9996, 0.5498], ["Ga", 0.1677, 0.1683, 0.5496], ["Ga", 0.3326, 0.5011, 0.549], ["Ga", 0.4993, 0.8341, 0.5494], ["Ga", 0.4978, 0.3326, 0.5489], ["Ga", 0.6666, 0.6675, 0.5484], ["Ga", 0.8332, 0.9982, 0.5484], ["Ga", 0.6637, 0.167, 0.5487], ["Ga", 0.8323, 0.499, 0.5485], ["Ga", 0.0006, 0.8335, 0.5485], ["Ga", 0.0019, 0.3349, 0.5483], ["N", 0.0, 0.5, 0.535], ["N", 0.1667, 0.8333, 0.535], ["N", 0.0, 0.0, 0.535], ["N", 0.1667, 0.3333, 0.535], ["N", 0.3333, 0.6667, 0.535], ["N", 0.3333, 0.1667, 0.535], ["N", 0.5, 0.5, 0.535], ["N", 0.6667, 0.8333, 0.535], ["N", 0.5, 0.0, 0.535], ["N", 0.6667, 0.3333, 0.535], ["N", 0.8333, 0.6667, 0.535], ["N", 0.8333, 0.1667, 0.535], ["Ga", 0.0, 0.5, 0.4928], ["Ga", 0.1667, 0.8333, 0.4928], ["Ga", 0.0, 0.0, 0.4928], ["Ga", 0.1667, 0.3333, 0.4928], ["Ga", 0.3333, 0.6667, 0.4928], ["Ga", 0.3333, 0.1667, 0.4928], ["Ga", 0.5, 0.5, 0.4928], ["Ga", 0.6667, 0.8333, 0.4928], ["Ga", 0.5, 0.0, 0.4928], ["Ga", 0.6667, 0.3333, 0.4928], ["Ga", 0.8333, 0.6667, 0.4928], ["Ga", 0.8333, 0.1667, 0.4928], ["N", 0.1667, 0.6667, 0.479], ["N", 0.3333, 1.0, 0.479], ["N", 0.1667, 0.1667, 0.479], ["N", 0.3333, 0.5, 0.479], ["N", 0.5, 0.8333, 0.479], ["N", 0.5, 0.3333, 0.479], ["N", 0.6667, 0.6667, 0.479], ["N", 0.8333, 1.0, 0.479], ["N", 0.6667, 0.1667, 0.479], ["N", 0.8333, 0.5, 0.479], ["N", 0.0, 0.8333, 0.479], ["N", 1.0, 0.3333, 0.479], ["Ga", 0.1667, 0.6667, 0.4369], ["Ga", 0.3333, 1.0, 0.4369], ["Ga", 0.1667, 0.1667, 0.4369], ["Ga", 0.3333, 0.5, 0.4369], ["Ga", 0.5, 0.8333, 0.4369], ["Ga", 0.5, 0.3333, 0.4369], ["Ga", 0.6667, 0.6667, 0.4369], ["Ga", 0.8333, 1.0, 0.4369], ["Ga", 0.6667, 0.1667, 0.4369], ["Ga", 0.8333, 0.5, 0.4369], ["Ga", 0.0, 0.8333, 0.4369], ["Ga", 1.0, 0.3333, 0.4369], ["N", 0.0, 0.5, 0.4231], ["N", 0.1667, 0.8333, 0.4231], ["N", 0.0, 0.0, 0.4231], ["N", 0.1667, 0.3333, 0.4231], ["N", 0.3333, 0.6667, 0.4231], ["N", 0.3333, 0.1667, 0.4231], ["N", 0.5, 0.5, 0.4231], ["N", 0.6667, 0.8333, 0.4231], ["N", 0.5, 0.0, 0.4231], ["N", 0.6667, 0.3333, 0.4231], ["N", 0.8333, 0.6667, 0.4231], ["N", 0.8333, 0.1667, 0.4231], ["Ga", 0.0, 0.5, 0.3809], ["Ga", 0.1667, 0.8333, 0.3809], ["Ga", 0.0, 0.0, 0.3809], ["Ga", 0.1667, 0.3333, 0.3809], ["Ga", 0.3333, 0.6667, 0.3809], ["Ga", 0.3333, 0.1667, 0.3809], ["Ga", 0.5, 0.5, 0.3809], ["Ga", 0.6667, 0.8333, 0.3809], ["Ga", 0.5, 0.0, 0.3809], ["Ga", 0.6667, 0.3333, 0.3809], ["Ga", 0.8333, 0.6667, 0.3809], ["Ga", 0.8333, 0.1667, 0.3809], ["N", 0.1667, 0.6667, 0.3671], ["N", 0.3333, 1.0, 0.3671], ["N", 0.1667, 0.1667, 0.3671], ["N", 0.3333, 0.5, 0.3671], ["N", 0.5, 0.8333, 0.3671], ["N", 0.5, 0.3333, 0.3671], ["N", 0.6667, 0.6667, 0.3671], ["N", 0.8333, 1.0, 0.3671], ["N", 0.6667, 0.1667, 0.3671], ["N", 0.8333, 0.5, 0.3671], ["N", 0.0, 0.8333, 0.3671], ["N", 1.0, 0.3333, 0.3671], ["H", 0.3333, 1.0, 0.3451], ["H", 0.1667, 0.1667, 0.3451], ["H", 0.3333, 0.5, 0.3451], ["H", 0.5, 0.8333, 0.3451], ["H", 0.6667, 0.6667, 0.3451], ["H", 0.6667, 0.1667, 0.3451], ["H", 0.8333, 0.5, 0.3451], ["H", 0.0, 0.8333, 0.3451], ["H", 1.0, 0.3333, 0.3451], ["Ga", 0.9982, 0.4989, 0.0027], ["Ga", 0.167, 0.8373, 0.0077], ["Ga", 0.9995, 0.0092, 1.0], ["Ga", 0.172, 0.3387, 0.9963], ["Ga", 0.3336, 0.671, 0.9995], ["Ga", 0.3329, 0.1715, 0.0011], ["Ga", 0.5018, 0.51, 0.9996], ["Ga", 0.6666, 0.8406, 0.9997], ["Ga", 0.502, 0.0075, 0.9988], ["Ga", 0.6669, 0.3395, 0.0018], ["Ga", 0.8366, 0.6693, 0.9998], ["Ga", 0.8329, 0.1713, 0.0008], ["N", 0.1664, 0.6699, 0.0146], ["N", 0.3347, 0.0038, 0.0144], ["N", 0.1679, 0.1724, 0.0136], ["N", 0.3326, 0.5042, 0.0137], ["N", 0.4981, 0.8387, 0.0136], ["N", 0.4993, 0.3414, 0.0141], ["N", 0.6728, 0.675, 0.0131], ["N", 0.8313, 0.0029, 0.0145], ["N", 0.6672, 0.1727, 0.0146], ["N", 0.8339, 0.5037, 0.0148], ["N", 0.0006, 0.8408, 0.0136], ["N", 0.0037, 0.3338, 0.0141], ["Ga", 0.1674, 0.6656, 0.057], ["Ga", 0.3359, 0.0023, 0.0568], ["Ga", 0.1668, 0.1684, 0.0555], ["Ga", 0.3325, 0.4994, 0.0554], ["Ga", 0.4998, 0.834, 0.0555], ["Ga", 0.5, 0.3351, 0.056], ["Ga", 0.6672, 0.6678, 0.0555], ["Ga", 0.8325, 0.0001, 0.056], ["Ga", 0.6672, 0.1673, 0.0561], ["Ga", 0.8332, 0.5002, 0.0565], ["Ga", 0.9982, 0.8344, 0.0566], ["Ga", 0.0011, 0.3322, 0.0557], ["N", 0.0, 0.5, 0.0698], ["N", 0.1667, 0.8333, 0.0698], ["N", 0.0, 0.0, 0.0698], ["N", 0.1667, 0.3333, 0.0698], ["N", 0.3333, 0.6667, 0.0698], ["N", 0.3333, 0.1667, 0.0698], ["N", 0.5, 0.5, 0.0698], ["N", 0.6667, 0.8333, 0.0698], ["N", 0.5, 0.0, 0.0698], ["N", 0.6667, 0.3333, 0.0698], ["N", 0.8333, 0.6667, 0.0698], ["N", 0.8333, 0.1667, 0.0698], ["Ga", 0.0, 0.5, 0.112], ["Ga", 0.1667, 0.8333, 0.112], ["Ga", 0.0, 0.0, 0.112], ["Ga", 0.1667, 0.3333, 0.112], ["Ga", 0.3333, 0.6667, 0.112], ["Ga", 0.3333, 0.1667, 0.112], ["Ga", 0.5, 0.5, 0.112], ["Ga", 0.6667, 0.8333, 0.112], ["Ga", 0.5, 0.0, 0.112], ["Ga", 0.6667, 0.3333, 0.112], ["Ga", 0.8333, 0.6667, 0.112], ["Ga", 0.8333, 0.1667, 0.112], ["N", 0.1667, 0.6667, 0.1258], ["N", 0.3333, 1.0, 0.1258], ["N", 0.1667, 0.1667, 0.1258], ["N", 0.3333, 0.5, 0.1258], ["N", 0.5, 0.8333, 0.1258], ["N", 0.5, 0.3333, 0.1258], ["N", 0.6667, 0.6667, 0.1258], ["N", 0.8333, 1.0, 0.1258], ["N", 0.6667, 0.1667, 0.1258], ["N", 0.8333, 0.5, 0.1258], ["N", 0.0, 0.8333, 0.1258], ["N", 1.0, 0.3333, 0.1258], ["Ga", 0.1667, 0.6667, 0.168], ["Ga", 0.3333, 1.0, 0.168], ["Ga", 0.1667, 0.1667, 0.168], ["Ga", 0.3333, 0.5, 0.168], ["Ga", 0.5, 0.8333, 0.168], ["Ga", 0.5, 0.3333, 0.168], ["Ga", 0.6667, 0.6667, 0.168], ["Ga", 0.8333, 1.0, 0.168], ["Ga", 0.6667, 0.1667, 0.168], ["Ga", 0.8333, 0.5, 0.168], ["Ga", 0.0, 0.8333, 0.168], ["Ga", 1.0, 0.3333, 0.168], ["N", 0.0, 0.5, 0.1817], ["N", 0.1667, 0.8333, 0.1817], ["N", 0.0, 0.0, 0.1817], ["N", 0.1667, 0.3333, 0.1817], ["N", 0.3333, 0.6667, 0.1817], ["N", 0.3333, 0.1667, 0.1817], ["N", 0.5, 0.5, 0.1817], ["N", 0.6667, 0.8333, 0.1817], ["N", 0.5, 0.0, 0.1817], ["N", 0.6667, 0.3333, 0.1817], ["N", 0.8333, 0.6667, 0.1817], ["N", 0.8333, 0.1667, 0.1817], ["Ga", 0.0, 0.5, 0.2239], ["Ga", 0.1667, 0.8333, 0.2239], ["Ga", 0.0, 0.0, 0.2239], ["Ga", 0.1667, 0.3333, 0.2239], ["Ga", 0.3333, 0.6667, 0.2239], ["Ga", 0.3333, 0.1667, 0.2239], ["Ga", 0.5, 0.5, 0.2239], ["Ga", 0.6667, 0.8333, 0.2239], ["Ga", 0.5, 0.0, 0.2239], ["Ga", 0.6667, 0.3333, 0.2239], ["Ga", 0.8333, 0.6667, 0.2239], ["Ga", 0.8333, 0.1667, 0.2239], ["N", 0.1667, 0.6667, 0.2377], ["N", 0.3333, 1.0, 0.2377], ["N", 0.1667, 0.1667, 0.2377], ["N", 0.3333, 0.5, 0.2377], ["N", 0.5, 0.8333, 0.2377], ["N", 0.5, 0.3333, 0.2377], ["N", 0.6667, 0.6667, 0.2377], ["N", 0.8333, 1.0, 0.2377], ["N", 0.6667, 0.1667, 0.2377], ["N", 0.8333, 0.5, 0.2377], ["N", 0.0, 0.8333, 0.2377], ["N", 1.0, 0.3333, 0.2377], ["H", 0.3333, 1.0, 0.2597], ["H", 0.1667, 0.1667, 0.2597], ["H", 0.3333, 0.5, 0.2597], ["H", 0.5, 0.8333, 0.2597], ["H", 0.6667, 0.6667, 0.2597], ["H", 0.6667, 0.1667, 0.2597], ["H", 0.8333, 0.5, 0.2597], ["H", 0.0, 0.8333, 0.2597], ["H", 1.0, 0.3333, 0.2597], ["N", 0.5257, 0.0558, 0.9594], ["Ta", 0.648, 0.153, 0.7815], ["Ta", 0.7509, 0.5151, 0.7725], ["O", 0.3212, 0.6667, 0.9599], ["O", 0.3959, 0.7155, 0.7531], ["O", 0.7369, 0.0526, 0.7627], ["Ta", 0.9869, 0.1695, 0.9359], ["N", 0.6452, 0.6697, 0.6887], ["O", 0.1696, 0.379, 0.6456], ["O", 0.226, 0.9319, 0.8452], ["O", 0.9324, 0.7365, 0.8535], ["O", 0.9761, 0.5863, 0.8132], ["O", 0.8223, 0.0719, 0.9122], ["Al", 0.2487, 0.2965, 0.7078], ["O", 0.7446, 0.3657, 0.7973], ["O", 0.0815, 0.4243, 0.8329], ["O", 0.0139, 0.52, 0.6429], ["N", 0.85, 0.979, 0.8086], ["Ta", 0.9317, 0.6604, 0.924], ["O", 0.989, 0.0396, 0.9616], ["O", 0.0182, 0.182, 0.8544], ["Ta", 0.0271, 0.4434, 0.7296], ["O", 0.61, 0.3599, 0.6426], ["Ta", 0.506, 0.6908, 0.9346], ["O", 0.501, 0.1813, 0.8621], ["N", 0.3411, 0.6887, 0.6472], ["O", 0.2967, 0.2279, 0.8399], ["O", 0.0956, 0.6481, 0.9168], ["O", 0.2177, 0.9212, 0.747], ["Ta", 0.7669, 0.7023, 0.8786], ["O", 0.116, 0.8073, 0.6459], ["O", 0.8076, 0.3568, 0.8592], ["Ta", 0.283, 0.3404, 0.9149], ["O", 0.1447, 0.3849, 0.7094], ["O", 0.6304, 0.6813, 0.908], ["O", 0.6286, 0.1712, 0.9107], ["O", 0.7464, 0.8219, 0.7383], ["O", 0.3653, 0.5013, 0.8199], ["O", 0.5569, 0.4485, 0.7883], ["Al", 0.6604, 0.1991, 0.8725], ["O", 0.1342, 0.1283, 0.694], ["O", 0.0175, 0.994, 0.6427], ["Al", 0.4356, 0.0996, 0.6679], ["O", 0.5194, 0.1037, 0.8105], ["O", 0.4875, 0.9611, 0.7636], ["O", 0.8583, 0.3158, 0.7064], ["O", 0.8828, 0.6684, 0.9619], ["O", 0.6573, 0.4984, 0.7363], ["O", 0.3091, 0.1271, 0.6462], ["Ta", 0.1446, 0.5172, 0.9361], ["O", 0.0266, 0.8749, 0.798], ["Ta", 0.3668, 0.1097, 0.8331], ["Ta", 0.7123, 0.3483, 0.715], ["Ta", 0.1342, 0.99, 0.6722], ["O", 0.5113, 0.0329, 0.6455], ["O", 0.5613, 0.8598, 0.7071], ["O", 0.8239, 0.1599, 0.9611], ["O", 0.332, 0.5464, 0.9167], ["N", 0.6168, 0.7564, 0.7852], ["O", 0.127, 0.1628, 0.9116], ["O", 0.5647, 0.2278, 0.6919], ["O", 0.7762, 0.6583, 0.8016], ["O", 0.2891, 0.9863, 0.6889], ["Ta", 0.97, 0.6422, 0.6654], ["O", 0.9722, 0.8019, 0.6923], ["O", 0.866, 0.4649, 0.7473], ["O", 0.0355, 0.3584, 0.9136], ["Ta", 0.5788, 0.4726, 0.6691], ["Ta", 0.2054, 0.5326, 0.6689], ["O", 0.8304, 0.6361, 0.6412], ["Ta", 0.1907, 0.0683, 0.7608], ["Ta", 0.5834, 0.8546, 0.7491], ["Ta", 0.5209, 0.7434, 0.6737], ["O", 0.5211, 0.8588, 0.9151], ["O", 0.1226, 0.2391, 0.8006], ["Ta", 0.0664, 0.7816, 0.8249], ["O", 0.5124, 0.5663, 0.9618], ["N", 0.1684, 0.3449, 0.9552], ["Ta", 0.9533, 0.1463, 0.7809], ["O", 0.6501, 0.3553, 0.9621], ["O", 0.268, 0.3835, 0.8763], ["O", 0.9958, 0.3149, 0.7591], ["O", 0.6401, 0.8588, 0.9603], ["O", 0.2987, 0.1067, 0.7931], ["N", 0.785, 0.5241, 0.6909], ["O", 0.9374, 0.8118, 0.908], ["Ta", 0.6515, 0.0231, 0.9341], ["O", 0.4345, 0.3099, 0.9158], ["O", 0.2765, 0.235, 0.7415], ["Ta", 0.2776, 0.7971, 0.7625], ["Ta", 0.9038, 0.3982, 0.8252], ["O", 0.3502, 0.1631, 0.9623], ["Ta", 0.7893, 0.6884, 0.7134], ["Ta", 0.839, 0.0394, 0.8473], ["O", 0.2313, 0.7875, 0.8002], ["Ta", 0.557, 0.5924, 0.8095], ["O", 0.3624, 0.582, 0.6929], ["O", 0.1353, 0.6214, 0.7494], ["O", 0.6315, 0.6176, 0.8484], ["O", 0.8326, 0.2104, 0.8073], ["O", 0.0811, 0.5815, 0.6932], ["O", 0.6473, 0.8455, 0.6441], ["Ta", 0.2028, 0.3387, 0.8378], ["O", 0.8034, 0.8853, 0.8691], ["O", 0.6966, 0.0746, 0.8577], ["N", 0.9921, 0.0219, 0.7592], ["O", 0.8788, 0.707, 0.7539], ["Ta", 0.8321, 0.8349, 0.779], ["O", 0.6167, 0.2421, 0.7509], ["O", 0.0156, 0.4962, 0.964], ["Ta", 0.5137, 0.2134, 0.941], ["O", 0.5063, 0.5455, 0.6417], ["O", 0.4152, 0.3692, 0.6897], ["O", 0.7823, 0.5486, 0.8999]]}, "structure_after_r2scan": {"lattice_angstrom": [[9.567, 5.524, 0.0], [-9.567, 5.524, 0.0], [0.0, 0.0, 46.391]], "sites_fractional": [["Ga", 0.9985, 0.497, 0.602], ["Ga", 0.16, 0.8252, 0.6057], ["Ga", 0.9999, 0.995, 0.6048], ["Ga", 0.1684, 0.3336, 0.6058], ["Ga", 0.3353, 0.6684, 0.6068], ["Ga", 0.3263, 0.1573, 0.6067], ["Ga", 0.4971, 0.4989, 0.6044], ["Ga", 0.6622, 0.8295, 0.6057], ["Ga", 0.4964, 0.9963, 0.607], ["Ga", 0.6593, 0.3328, 0.6042], ["Ga", 0.8312, 0.6616, 0.6031], ["Ga", 0.83, 0.1641, 0.5982], ["N", 0.1674, 0.6646, 0.5908], ["N", 0.3276, 0.9925, 0.5916], ["N", 0.1647, 0.1658, 0.5918], ["N", 0.3318, 0.5003, 0.591], ["N", 0.4997, 0.8339, 0.5912], ["N", 0.4894, 0.3276, 0.5907], ["N", 0.6659, 0.6653, 0.5908], ["N", 0.8317, 0.9966, 0.5918], ["N", 0.6637, 0.1665, 0.5912], ["N", 0.8294, 0.4931, 0.5896], ["N", 0.9973, 0.828, 0.5901], ["N", 0.9997, 0.3293, 0.5906], ["Ga", 0.1685, 0.6681, 0.5491], ["Ga", 0.3323, 0.9988, 0.5497], ["Ga", 0.1676, 0.1672, 0.5496], ["Ga", 0.3334, 0.5007, 0.5493], ["Ga", 0.4993, 0.8334, 0.5495], ["Ga", 0.4974, 0.3324, 0.5491], ["Ga", 0.6664, 0.6665, 0.5489], ["Ga", 0.8331, 0.9975, 0.5486], ["Ga", 0.6642, 0.1665, 0.5486], ["Ga", 0.8325, 0.4991, 0.5482], ["Ga", 0.0004, 0.8324, 0.5487], ["Ga", 0.0018, 0.334, 0.5481], ["N", 0.0, 0.5, 0.535], ["N", 0.1667, 0.8333, 0.535], ["N", 0.0, 0.0, 0.535], ["N", 0.1667, 0.3333, 0.535], ["N", 0.3333, 0.6667, 0.535], ["N", 0.3333, 0.1667, 0.535], ["N", 0.5, 0.5, 0.535], ["N", 0.6667, 0.8333, 0.535], ["N", 0.5, 0.0, 0.535], ["N", 0.6667, 0.3333, 0.535], ["N", 0.8333, 0.6667, 0.535], ["N", 0.8333, 0.1667, 0.535], ["Ga", 0.0, 0.5, 0.4928], ["Ga", 0.1667, 0.8333, 0.4928], ["Ga", 0.0, 0.0, 0.4928], ["Ga", 0.1667, 0.3333, 0.4928], ["Ga", 0.3333, 0.6667, 0.4928], ["Ga", 0.3333, 0.1667, 0.4928], ["Ga", 0.5, 0.5, 0.4928], ["Ga", 0.6667, 0.8333, 0.4928], ["Ga", 0.5, 0.0, 0.4928], ["Ga", 0.6667, 0.3333, 0.4928], ["Ga", 0.8333, 0.6667, 0.4928], ["Ga", 0.8333, 0.1667, 0.4928], ["N", 0.1667, 0.6667, 0.479], ["N", 0.3333, 1.0, 0.479], ["N", 0.1667, 0.1667, 0.479], ["N", 0.3333, 0.5, 0.479], ["N", 0.5, 0.8333, 0.479], ["N", 0.5, 0.3333, 0.479], ["N", 0.6667, 0.6667, 0.479], ["N", 0.8333, 1.0, 0.479], ["N", 0.6667, 0.1667, 0.479], ["N", 0.8333, 0.5, 0.479], ["N", 0.0, 0.8333, 0.479], ["N", 1.0, 0.3333, 0.479], ["Ga", 0.1667, 0.6667, 0.4369], ["Ga", 0.3333, 1.0, 0.4369], ["Ga", 0.1667, 0.1667, 0.4369], ["Ga", 0.3333, 0.5, 0.4369], ["Ga", 0.5, 0.8333, 0.4369], ["Ga", 0.5, 0.3333, 0.4369], ["Ga", 0.6667, 0.6667, 0.4369], ["Ga", 0.8333, 1.0, 0.4369], ["Ga", 0.6667, 0.1667, 0.4369], ["Ga", 0.8333, 0.5, 0.4369], ["Ga", 0.0, 0.8333, 0.4369], ["Ga", 1.0, 0.3333, 0.4369], ["N", 0.0, 0.5, 0.4231], ["N", 0.1667, 0.8333, 0.4231], ["N", 0.0, 0.0, 0.4231], ["N", 0.1667, 0.3333, 0.4231], ["N", 0.3333, 0.6667, 0.4231], ["N", 0.3333, 0.1667, 0.4231], ["N", 0.5, 0.5, 0.4231], ["N", 0.6667, 0.8333, 0.4231], ["N", 0.5, 0.0, 0.4231], ["N", 0.6667, 0.3333, 0.4231], ["N", 0.8333, 0.6667, 0.4231], ["N", 0.8333, 0.1667, 0.4231], ["Ga", 0.0, 0.5, 0.3809], ["Ga", 0.1667, 0.8333, 0.3809], ["Ga", 0.0, 0.0, 0.3809], ["Ga", 0.1667, 0.3333, 0.3809], ["Ga", 0.3333, 0.6667, 0.3809], ["Ga", 0.3333, 0.1667, 0.3809], ["Ga", 0.5, 0.5, 0.3809], ["Ga", 0.6667, 0.8333, 0.3809], ["Ga", 0.5, 0.0, 0.3809], ["Ga", 0.6667, 0.3333, 0.3809], ["Ga", 0.8333, 0.6667, 0.3809], ["Ga", 0.8333, 0.1667, 0.3809], ["N", 0.1667, 0.6667, 0.3671], ["N", 0.3333, 1.0, 0.3671], ["N", 0.1667, 0.1667, 0.3671], ["N", 0.3333, 0.5, 0.3671], ["N", 0.5, 0.8333, 0.3671], ["N", 0.5, 0.3333, 0.3671], ["N", 0.6667, 0.6667, 0.3671], ["N", 0.8333, 1.0, 0.3671], ["N", 0.6667, 0.1667, 0.3671], ["N", 0.8333, 0.5, 0.3671], ["N", 0.0, 0.8333, 0.3671], ["N", 1.0, 0.3333, 0.3671], ["H", 0.3333, 1.0, 0.3451], ["H", 0.1667, 0.1667, 0.3451], ["H", 0.3333, 0.5, 0.3451], ["H", 0.5, 0.8333, 0.3451], ["H", 0.6667, 0.6667, 0.3451], ["H", 0.6667, 0.1667, 0.3451], ["H", 0.8333, 0.5, 0.3451], ["H", 0.0, 0.8333, 0.3451], ["H", 1.0, 0.3333, 0.3451], ["Ga", 0.9988, 0.4979, 0.9995], ["Ga", 0.1684, 0.8354, 0.0069], ["Ga", 0.0025, 0.0063, 0.0003], ["Ga", 0.1707, 0.3364, 0.9988], ["Ga", 0.3367, 0.6679, 0.9988], ["Ga", 0.3366, 0.17, 0.0005], ["Ga", 0.5042, 0.5067, 0.0002], ["Ga", 0.67, 0.8374, 0.0], ["Ga", 0.5051, 0.0047, 0.9979], ["Ga", 0.6692, 0.3369, 0.0013], ["Ga", 0.839, 0.6677, 0.9998], ["Ga", 0.835, 0.1687, 0.0005], ["N", 0.1678, 0.6669, 0.0133], ["N", 0.3373, 0.0017, 0.0138], ["N", 0.1714, 0.17, 0.0139], ["N", 0.336, 0.5031, 0.0141], ["N", 0.5008, 0.836, 0.0131], ["N", 0.5026, 0.3389, 0.014], ["N", 0.6749, 0.6726, 0.0135], ["N", 0.8345, 0.0017, 0.0145], ["N", 0.669, 0.17, 0.0142], ["N", 0.8363, 0.5012, 0.0144], ["N", 0.0027, 0.8387, 0.014], ["N", 0.0022, 0.3348, 0.0139], ["Ga", 0.167, 0.6646, 0.0562], ["Ga", 0.3361, 0.002, 0.0564], ["Ga", 0.1674, 0.1678, 0.0557], ["Ga", 0.3333, 0.4999, 0.0556], ["Ga", 0.4999, 0.8338, 0.0553], ["Ga", 0.5006, 0.3347, 0.0559], ["Ga", 0.6677, 0.6677, 0.0556], ["Ga", 0.833, 0.0002, 0.056], ["Ga", 0.6673, 0.167, 0.0558], ["Ga", 0.8338, 0.4998, 0.056], ["Ga", 0.9985, 0.8342, 0.0565], ["Ga", 0.0002, 0.3331, 0.0556], ["N", 0.0, 0.5, 0.0698], ["N", 0.1667, 0.8333, 0.0698], ["N", 0.0, 0.0, 0.0698], ["N", 0.1667, 0.3333, 0.0698], ["N", 0.3333, 0.6667, 0.0698], ["N", 0.3333, 0.1667, 0.0698], ["N", 0.5, 0.5, 0.0698], ["N", 0.6667, 0.8333, 0.0698], ["N", 0.5, 0.0, 0.0698], ["N", 0.6667, 0.3333, 0.0698], ["N", 0.8333, 0.6667, 0.0698], ["N", 0.8333, 0.1667, 0.0698], ["Ga", 0.0, 0.5, 0.112], ["Ga", 0.1667, 0.8333, 0.112], ["Ga", 0.0, 0.0, 0.112], ["Ga", 0.1667, 0.3333, 0.112], ["Ga", 0.3333, 0.6667, 0.112], ["Ga", 0.3333, 0.1667, 0.112], ["Ga", 0.5, 0.5, 0.112], ["Ga", 0.6667, 0.8333, 0.112], ["Ga", 0.5, 0.0, 0.112], ["Ga", 0.6667, 0.3333, 0.112], ["Ga", 0.8333, 0.6667, 0.112], ["Ga", 0.8333, 0.1667, 0.112], ["N", 0.1667, 0.6667, 0.1258], ["N", 0.3333, 1.0, 0.1258], ["N", 0.1667, 0.1667, 0.1258], ["N", 0.3333, 0.5, 0.1258], ["N", 0.5, 0.8333, 0.1258], ["N", 0.5, 0.3333, 0.1258], ["N", 0.6667, 0.6667, 0.1258], ["N", 0.8333, 1.0, 0.1258], ["N", 0.6667, 0.1667, 0.1258], ["N", 0.8333, 0.5, 0.1258], ["N", 0.0, 0.8333, 0.1258], ["N", 1.0, 0.3333, 0.1258], ["Ga", 0.1667, 0.6667, 0.168], ["Ga", 0.3333, 1.0, 0.168], ["Ga", 0.1667, 0.1667, 0.168], ["Ga", 0.3333, 0.5, 0.168], ["Ga", 0.5, 0.8333, 0.168], ["Ga", 0.5, 0.3333, 0.168], ["Ga", 0.6667, 0.6667, 0.168], ["Ga", 0.8333, 1.0, 0.168], ["Ga", 0.6667, 0.1667, 0.168], ["Ga", 0.8333, 0.5, 0.168], ["Ga", 0.0, 0.8333, 0.168], ["Ga", 1.0, 0.3333, 0.168], ["N", 0.0, 0.5, 0.1817], ["N", 0.1667, 0.8333, 0.1817], ["N", 0.0, 0.0, 0.1817], ["N", 0.1667, 0.3333, 0.1817], ["N", 0.3333, 0.6667, 0.1817], ["N", 0.3333, 0.1667, 0.1817], ["N", 0.5, 0.5, 0.1817], ["N", 0.6667, 0.8333, 0.1817], ["N", 0.5, 0.0, 0.1817], ["N", 0.6667, 0.3333, 0.1817], ["N", 0.8333, 0.6667, 0.1817], ["N", 0.8333, 0.1667, 0.1817], ["Ga", 0.0, 0.5, 0.2239], ["Ga", 0.1667, 0.8333, 0.2239], ["Ga", 0.0, 0.0, 0.2239], ["Ga", 0.1667, 0.3333, 0.2239], ["Ga", 0.3333, 0.6667, 0.2239], ["Ga", 0.3333, 0.1667, 0.2239], ["Ga", 0.5, 0.5, 0.2239], ["Ga", 0.6667, 0.8333, 0.2239], ["Ga", 0.5, 0.0, 0.2239], ["Ga", 0.6667, 0.3333, 0.2239], ["Ga", 0.8333, 0.6667, 0.2239], ["Ga", 0.8333, 0.1667, 0.2239], ["N", 0.1667, 0.6667, 0.2377], ["N", 0.3333, 1.0, 0.2377], ["N", 0.1667, 0.1667, 0.2377], ["N", 0.3333, 0.5, 0.2377], ["N", 0.5, 0.8333, 0.2377], ["N", 0.5, 0.3333, 0.2377], ["N", 0.6667, 0.6667, 0.2377], ["N", 0.8333, 1.0, 0.2377], ["N", 0.6667, 0.1667, 0.2377], ["N", 0.8333, 0.5, 0.2377], ["N", 0.0, 0.8333, 0.2377], ["N", 1.0, 0.3333, 0.2377], ["H", 0.3333, 1.0, 0.2597], ["H", 0.1667, 0.1667, 0.2597], ["H", 0.3333, 0.5, 0.2597], ["H", 0.5, 0.8333, 0.2597], ["H", 0.6667, 0.6667, 0.2597], ["H", 0.6667, 0.1667, 0.2597], ["H", 0.8333, 0.5, 0.2597], ["H", 0.0, 0.8333, 0.2597], ["H", 1.0, 0.3333, 0.2597], ["N", 0.5314, 0.0428, 0.9581], ["Ta", 0.6512, 0.1055, 0.7808], ["Ta", 0.7679, 0.4815, 0.7751], ["O", 0.328, 0.6532, 0.9591], ["O", 0.4012, 0.6674, 0.7533], ["O", 0.7427, 0.0062, 0.7631], ["Ta", 0.0033, 0.165, 0.9367], ["N", 0.6487, 0.631, 0.6903], ["O", 0.1678, 0.3565, 0.6452], ["O", 0.2303, 0.889, 0.8435], ["O", 0.9411, 0.6842, 0.8533], ["O", 0.9622, 0.5383, 0.8074], ["O", 0.8368, 0.0666, 0.9123], ["Al", 0.2463, 0.2573, 0.7084], ["O", 0.7488, 0.3132, 0.7949], ["O", 0.0913, 0.3922, 0.8299], ["O", 0.0123, 0.5003, 0.6416], ["N", 0.8642, 0.9438, 0.8092], ["Ta", 0.94, 0.6169, 0.9279], ["O", 0.9999, 0.0307, 0.9616], ["O", 0.0316, 0.1526, 0.8531], ["Ta", 0.0265, 0.4024, 0.7285], ["O", 0.6129, 0.3413, 0.6416], ["Ta", 0.5283, 0.679, 0.9338], ["O", 0.5056, 0.1393, 0.861], ["N", 0.3453, 0.6661, 0.6474], ["O", 0.2974, 0.1862, 0.8387], ["O", 0.1081, 0.6224, 0.9136], ["O", 0.2256, 0.8736, 0.7472], ["Ta", 0.7916, 0.6704, 0.8803], ["O", 0.1174, 0.7873, 0.646], ["O", 0.812, 0.3196, 0.8569], ["Ta", 0.2985, 0.3305, 0.9105], ["O", 0.1485, 0.3492, 0.7101], ["O", 0.6511, 0.6642, 0.9087], ["O", 0.6388, 0.1537, 0.9099], ["O", 0.7521, 0.7811, 0.7393], ["O", 0.3773, 0.4631, 0.8182], ["O", 0.5768, 0.4116, 0.791], ["Al", 0.6676, 0.1635, 0.8715], ["O", 0.1221, 0.0947, 0.6943], ["O", 0.015, 0.9719, 0.6426], ["Al", 0.4341, 0.0861, 0.6671], ["O", 0.5228, 0.0603, 0.8099], ["O", 0.4914, 0.9122, 0.7644], ["O", 0.8571, 0.2802, 0.7048], ["O", 0.8881, 0.6658, 0.9626], ["O", 0.6692, 0.4613, 0.7384], ["O", 0.305, 0.1089, 0.6457], ["Ta", 0.1635, 0.5067, 0.9353], ["O", 0.0396, 0.8361, 0.7975], ["Ta", 0.3702, 0.0682, 0.8322], ["Ta", 0.7153, 0.3157, 0.7157], ["Ta", 0.1301, 0.9629, 0.6718], ["O", 0.5124, 0.0216, 0.6449], ["O", 0.5706, 0.8218, 0.7078], ["O", 0.8312, 0.1498, 0.9609], ["O", 0.3494, 0.5322, 0.9165], ["N", 0.6257, 0.7173, 0.7865], ["O", 0.1451, 0.1522, 0.9136], ["O", 0.5637, 0.2201, 0.6907], ["O", 0.7896, 0.6282, 0.8032], ["O", 0.2911, 0.9716, 0.6885], ["Ta", 0.9694, 0.616, 0.665], ["O", 0.975, 0.772, 0.6932], ["O", 0.871, 0.4269, 0.7468], ["O", 0.0751, 0.3496, 0.9104], ["Ta", 0.5788, 0.438, 0.6711], ["Ta", 0.2111, 0.5102, 0.669], ["O", 0.835, 0.6203, 0.6414], ["Ta", 0.1959, 0.0214, 0.7603], ["Ta", 0.5879, 0.8089, 0.7496], ["Ta", 0.5297, 0.7077, 0.6739], ["O", 0.5389, 0.8444, 0.9144], ["O", 0.1355, 0.207, 0.7976], ["Ta", 0.0724, 0.7351, 0.8236], ["O", 0.5208, 0.552, 0.9619], ["N", 0.1525, 0.3375, 0.9588], ["Ta", 0.9599, 0.1076, 0.78], ["O", 0.6625, 0.3441, 0.961], ["O", 0.2893, 0.3659, 0.8725], ["O", 0.9896, 0.2701, 0.7581], ["O", 0.6522, 0.847, 0.9601], ["O", 0.3074, 0.0679, 0.7921], ["N", 0.7907, 0.4938, 0.6908], ["O", 0.9551, 0.7686, 0.9083], ["Ta", 0.6645, 0.0111, 0.9337], ["O", 0.4478, 0.2977, 0.9128], ["O", 0.2777, 0.1865, 0.7405], ["Ta", 0.2826, 0.7481, 0.7631], ["Ta", 0.909, 0.3556, 0.8231], ["O", 0.3675, 0.1662, 0.9619], ["Ta", 0.7966, 0.6504, 0.715], ["Ta", 0.8525, 0.0057, 0.848], ["O", 0.2313, 0.7303, 0.801], ["Ta", 0.5735, 0.5571, 0.8117], ["O", 0.3639, 0.556, 0.6931], ["O", 0.1407, 0.5772, 0.7486], ["O", 0.6477, 0.586, 0.8504], ["O", 0.8392, 0.1648, 0.8078], ["O", 0.0788, 0.5458, 0.6928], ["O", 0.6498, 0.8228, 0.6448], ["Ta", 0.2115, 0.3027, 0.8343], ["O", 0.833, 0.8562, 0.8696], ["O", 0.7072, 0.0376, 0.8585], ["N", 0.9973, 0.9799, 0.759], ["O", 0.8894, 0.6712, 0.7547], ["Ta", 0.84, 0.7989, 0.7798], ["O", 0.6215, 0.1862, 0.7484], ["O", 0.0117, 0.5038, 0.9597], ["Ta", 0.5246, 0.2037, 0.9398], ["O", 0.5105, 0.5241, 0.6442], ["O", 0.4083, 0.3375, 0.6899], ["O", 0.7891, 0.5117, 0.9031]]}, "definitions": "The barrier for holes is the channel's valence edge less the insulator's, and that for electrons is the insulator's conduction edge less the channel's. By our own rule, the glass's valence edge passes over one filled level for every 20 anions, which in oxides usually puts it 0.2 to 0.7 eV under the highest, and with nitrogen can put it further. Its conduction edge passes over up to as many empty levels that are spread over fewer than ten atoms.", "run_times": ["r²SCAN and HSE06 on the channel's crystal (4 atoms): 11 s on 16 vCPUs (Intel Xeon).", "melt, quench and vibrations of the glass with PET-MAD, 6 runs (102 atoms): 1,990 to 2,367 s each on 4 vCPUs (AMD EPYC).", "r²SCAN relaxation of the glass in the DFT code, 6 runs (102 atoms): 331 to 698 s each on 16 vCPUs (Intel Xeon).", "levels of the glass in the DFT code, once with HSE06 and twice with dielectric-dependent PBE0, 6 runs (102 atoms): 320 to 874 s each on 16 vCPUs (Intel Xeon).", "melt and quench of the insulator on the channel with PET-MAD, 10 runs (282 atoms): 1,051 to 4,393 s each on 16 vCPUs (AMD EPYC, Intel Xeon).", "r²SCAN relaxation of the stack in the DFT code, 10 runs (372 atoms): 509 to 1,894 s each on 16 vCPUs (Intel Xeon)."]}